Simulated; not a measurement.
{"formula": "La4PdIn", "space_group": "F-43m", "property": "magnetic moments under pressure", "method": {"name": "r²SCAN, from cells of slightly less and more volume with the shape and atoms relaxed, at 0 K", "program": "dft", "known_error": "In our tests of r²SCAN on three strongly magnetic metals, the net moment's fall with pressure was within 12% of the measured one in two of them, but three times too small in YFe₂, and in 29 crystals whose d ln m/d ln V was 1 or more, another meta-GGA found no magnetic order in half, and typically differed by a factor of two in the rest."}, "caution": "The crystal's structure or ground state is in some doubt; see the notes after the results.", "values": {"log_moment_slope_with_log_volume": 0.35, "hydrostatic_bulk_modulus_GPa": 45.9}, "structure": {"cell": {"a": 14.444}, "sites": [["La", "16e", 0.1009, 0.1009, 0.1009], ["La", "24f", 0.3151, 0, 0], ["La", "24g", 0.5522, 0.25, 0.25], ["Pd", "16e", 0.8925, 0.8925, 0.8925], ["In", "16e", 0.3291, 0.3291, 0.3291]], "relaxed_in": "r²SCAN", "starting_structure": "a calculated one from the Alexandria database"}, "ground_state": {"method": "r²SCAN", "program": "dft", "energy_above_hull_meV_per_atom": 17, "magnetic_order": "ferromagnetic"}, "notes_on_the_results": {"notes": ["With 2% less and more volume (steps of 0.02 in ln V), and the shape and atoms relaxed, in the same magnetic order, the pressure changes by +0.95 and −0.88 GPa, which is a bulk modulus of 45.9 GPa.", "The integral of the spin density's size, which is 0.23 μB per atom, changes by −0.96% when squeezed and by +0.44% when stretched, so d ln m/d ln V is 0.35. The net moment changes by −0.005 and −0.002 μB per formula unit.", "The remaining notes are on the crystal's structure and ground state.", "DFT often gives a metal weak moments that the real one lacks, so this one's may not be real."]}, "run_times": {"this_property": ["r²SCAN relaxation in a fixed cell, 3 runs (24 atoms, 5×5×5 k-mesh, spin-polarised): from 92 s (3 steps) to 2.8 min (4 steps) on 16 vCPUs (AMD EPYC), summing to 7.0 min."]}}